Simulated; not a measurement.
{"material": "amorphous SiO₂/largely crystalline HfO₂ with an oxide layer of 50% Lu and 50% Ti", "family": "dipole layers between amorphous silica and largely crystalline hafnia", "design": {"dopant": "Lu", "codopant": "Ti", "share": 50}, "added_cations_1e14_per_cm2": {"Lu": 3.63, "Ti": 3.63}, "method": "Learned potentials made this structure. NEP89 quenched the two films, and PET-MAD relaxed them, and then, with every mass set to 25 u, melted the middle of the stack at 5000 K, held it at 3200 K for 4.5 ps, cooled it to 1400 K in 9 ps and then to 100 K, and relaxed it. r²SCAN at 500 eV (PAW, Γ point, dipole correction) then relaxed it for up to 12 steps, towards 0.12 eV/Å. Atoms tagged 0 stayed where the potentials put them, and those tagged 2 moved as one body. The undoped stacks' and crystalline oxides' values were calculated beforehand in the DFT code, with the same PAW files. A threshold shift is the vacuum step of a blank, which is the same stack with a layer of HfO₂, less this stack's.", "check_against_measurements": "This method missed its check: for six elements, differences between mean shifts were 0.32 V off, where 0.25 was allowed and predicting no change gives 0.44. That supports a large change's direction, and not its size. The other quantities are unchecked. No measured shift was compared for Lu. Measured with Ti alone, in other stacks: about +0.25 V for 1 nm of its oxide (Maeng et al., Applied Physics Letters 96, 082905, 2010).", "limits": "There is no silicon channel, gate metal or fixed charge, and the layer was put at the interface by hand. The potentials have no explicit long-range electrostatics. PET-MAD's energies favour large dipoles more than r²SCAN's do, so it probably exaggerates differences between layers. The slab's free faces can set its gap. The melt's height is fixed by an assumed volume for each oxide, which the added thickness mostly repeats.", "note": "This is one small glass. Its step scatters from glass to glass by 0.6 to 1.2 V, depending on the layer, so only the mean of many is a prediction. A state's shares are as the DFT code divides it among the atoms, and another division would give other shares.", "zero_of_the_shifts": "The blank only adds HfO₂ to HfO₂, which should shift nothing, yet its vacuum step lies 0.26 ± 0.05 V from that of the stack with no layer, for an unknown cause. So the zero of these shifts is unsure by about that much, and those from the blank were mostly more negative than the measured ones. This layer's mean shift is negative from the blank and positive from the stack with no layer, so the calculation doesn't show which way it moves a threshold.", "threshold_shift_of_all_cells_V": {"mean": -0.128, "standard_error": 0.069, "cells": 127, "mean_from_the_stack_with_no_layer": 0.135}, "r2SCAN": {"vacuum_step_hafnia_less_silica_eV": -1.413, "slab_gap_eV": 3.487, "highest_filled_state_shares": {"O": 0.93, "Si": 0.02, "Hf": 0.01, "Lu": 0.04, "Ti": 0.01}, "lowest_empty_state_shares": {"O": 0.23, "Si": 0.0, "Hf": 0.05, "Lu": 0.02, "Ti": 0.69}, "threshold_shift_V": 0.018, "largest_force_left_eV_per_angstrom": 0.109, "dopants": {"Lu": {"effective_coordination_number": 5.56, "oxygen_bond_angstrom": 2.21, "share_of_its_oxygens_on_Si": 0.18, "share_of_its_oxygens_on_Hf": 0.77}, "Ti": {"effective_coordination_number": 4.01, "oxygen_bond_angstrom": 1.852, "share_of_its_oxygens_on_Si": 0.2, "share_of_its_oxygens_on_Hf": 0.6}}, "Si_O_Si_bridges": 43, "oxygens_on_one_Si": 10, "O_O_bonds": 0}, "structure_from_the_learned_potentials": {"cell_angstrom": [10.5, 10.5, 29.0], "elements": "O O Si O Si O O O O O Si Si O O O O O O O Si O O Si O O O O O Si O O O O Si O Si O Si O O Si O O O Si O O O Si O Si Si Si Si Si O O O O O O O O O Si Si Si Si O Si O Si O O O Hf O O O O O O O Hf Hf O O O O O Hf Hf O O O O O O Hf Hf O O Hf O Hf O O Hf Hf O Hf Hf O O Hf O Hf O O Hf O O O O O O Hf O Hf O O Hf O O O Hf O Hf Hf O O Hf Hf O Lu O O O O O Lu O Ti O Lu Lu O O O Ti Ti O O O Ti O", "tags": "1110110010000111110001001100101010111010100110110100000000110000011111112122121211122221112122111121111112211221122212222121222211221112112221121111111111111111111111", "positions_angstrom": [[2.186, 1.323, 10.441], [10.351, 4.181, 9.551], [1.294, 0.666, 9.285], [2.556, 7.418, 8.685], [1.894, 1.701, 12.008], [0.192, 5.739, 15.924], [2.048, 0.667, 7.858], [3.734, 3.728, 5.924], [1.231, 9.622, 9.778], [0.396, 8.59, 7.64], [4.088, 7.032, 8.335], [5.14, 9.681, 6.806], [4.251, 5.845, 7.247], [3.254, 2.265, 12.602], [6.428, 9.002, 10.182], [8.479, 1.411, 13.436], [0.51, 7.171, 10.032], [2.374, 4.334, 14.422], [7.866, 5.01, 7.535], [4.957, 4.532, 6.609], [5.914, 10.472, 8.007], [8.344, 10.391, 9.037], [1.022, 4.642, 8.498], [4.654, 8.32, 7.545], [8.268, 1.674, 10.819], [3.722, 8.608, 15.121], [7.579, 8.41, 7.836], [7.849, 2.363, 8.275], [7.453, 1.515, 12.213], [9.134, 9.117, 5.764], [0.644, 2.763, 11.805], [1.551, 3.405, 7.586], [7.085, 4.332, 9.96], [1.189, 8.236, 8.988], [7.843, 7.582, 14.725], [1.657, 6.23, 10.716], [7.244, 5.726, 12.487], [7.139, 3.821, 8.355], [2.811, 7.122, 11.384], [9.204, 5.132, 5.392], [2.796, 7.293, 15.486], [6.347, 9.361, 5.73], [3.873, 10.435, 6.132], [2.155, 5.139, 9.569], [8.139, 6.927, 13.228], [7.524, 7.031, 5.649], [4.64, 5.409, 11.946], [5.189, 8.104, 12.129], [2.306, 0.413, 6.274], [6.526, 0.128, 12.225], [7.704, 5.474, 5.987], [7.001, 9.549, 8.83], [0.225, 5.644, 5.78], [2.143, 3.384, 6.044], [7.676, 8.526, 6.211], [5.615, 3.677, 7.826], [6.231, 4.824, 5.58], [2.024, 1.841, 5.541], [4.838, 6.801, 9.739], [10.346, 1.416, 9.131], [0.423, 7.21, 5.324], [0.58, 5.734, 7.374], [1.295, 9.807, 5.609], [1.266, 4.502, 5.215], [0.193, 8.676, 6.049], [4.435, 6.857, 11.336], [10.461, 4.046, 11.185], [8.735, 1.408, 9.296], [0.901, 5.272, 11.813], [7.404, 4.357, 11.57], [6.638, 3.008, 12.264], [6.504, 9.028, 11.783], [9.094, 6.833, 21.95], [0.324, 0.259, 20.128], [7.344, 9.586, 23.723], [5.596, 8.297, 23.344], [5.894, 0.063, 17.994], [2.098, 4.314, 21.76], [5.459, 5.146, 17.927], [3.848, 1.903, 23.782], [10.406, 3.559, 14.556], [8.767, 2.718, 18.525], [9.076, 0.131, 18.194], [9.1, 3.055, 23.348], [0.345, 0.47, 22.249], [5.602, 4.305, 21.763], [0.35, 1.904, 23.777], [7.841, 8.259, 12.294], [0.406, 8.269, 19.3], [0.423, 2.959, 19.85], [9.094, 8.298, 23.342], [9.008, 9.294, 19.664], [3.841, 9.588, 23.718], [7.345, 7.146, 23.77], [10.233, 9.902, 15.113], [1.899, 6.856, 14.22], [3.962, 5.508, 20.074], [7.392, 8.162, 19.618], [7.346, 5.714, 22.244], [10.244, 1.453, 14.337], [7.319, 0.156, 20.17], [7.256, 3.012, 16.262], [5.771, 9.299, 19.618], [1.834, 0.299, 17.991], [2.056, 9.512, 19.658], [3.843, 7.148, 23.77], [3.846, 4.343, 23.716], [1.976, 4.26, 19.624], [0.117, 1.552, 18.386], [0.341, 9.589, 23.714], [3.844, 5.717, 22.244], [0.284, 6.788, 17.8], [5.965, 2.556, 18.406], [7.35, 1.901, 23.785], [3.846, 0.47, 22.256], [0.347, 4.344, 23.711], [3.986, 6.6, 18.224], [5.6, 9.556, 21.765], [2.096, 6.836, 21.946], [5.6, 3.052, 23.35], [2.098, 1.584, 21.962], [7.325, 10.125, 15.965], [5.595, 6.83, 21.953], [1.768, 7.975, 16.645], [2.093, 9.56, 21.76], [9.098, 4.309, 21.76], [2.099, 3.055, 23.346], [5.599, 1.58, 21.968], [7.549, 1.369, 17.491], [7.304, 4.964, 20.111], [9.096, 1.584, 21.964], [7.347, 0.467, 22.257], [0.305, 5.541, 20.145], [5.344, 8.105, 17.682], [3.583, 3.058, 19.496], [2.095, 8.3, 23.339], [2.072, 5.798, 18.28], [5.482, 4.079, 19.673], [0.345, 5.719, 22.238], [7.35, 4.342, 23.718], [9.09, 9.559, 21.763], [9.185, 4.316, 19.694], [5.383, 9.406, 16.231], [0.346, 7.148, 23.766], [4.063, 1.391, 18.219], [9.312, 5.392, 18.017], [3.845, 3.019, 16.564], [3.707, 6.226, 16.241], [1.05, 3.304, 17.439], [4.019, 0.283, 16.33], [2.043, 10.053, 15.827], [8.988, 4.121, 11.762], [8.78, 8.929, 15.691], [3.583, 8.211, 19.445], [4.223, 3.95, 13.278], [9.336, 3.903, 16.393], [5.514, 4.435, 14.885], [3.857, 0.194, 20.054], [9.577, 1.722, 16.371], [2.123, 3.247, 15.866], [5.568, 3.869, 16.482], [1.114, 0.672, 13.003], [9.652, 6.373, 13.409], [9.312, 8.12, 17.173], [0.618, 5.502, 14.19], [1.668, 1.599, 15.378]]}, "structure_after_r2SCAN": {"cell_angstrom": [10.5, 10.5, 29.0], "elements": "O O Si O Si O O O O O Si Si O O O O O O O Si O O Si O O O O O Si O O O O Si O Si O Si O O Si O O O Si O O O Si O Si Si Si Si Si O O O O O O O O O Si Si Si Si O Si O Si O O O Hf O O O O O O O Hf Hf O O O O O Hf Hf O O O O O O Hf Hf O O Hf O Hf O O Hf Hf O Hf Hf O O Hf O Hf O O Hf O O O O O O Hf O Hf O O Hf O O O Hf O Hf Hf O O Hf Hf O Lu O O O O O Lu O Ti O Lu Lu O O O Ti Ti O O O Ti O", "tags": "1110110010000111110001001100101010111010100110110100000000110000011111112122121211122221112122111121111112211221122212222121222211221112112221121111111111111111111111", "positions_angstrom": [[2.176, 1.321, 10.423], [10.341, 4.157, 9.53], [1.282, 0.658, 9.275], [2.556, 7.418, 8.685], [1.845, 1.632, 11.991], [0.034, 5.625, 15.828], [2.048, 0.667, 7.858], [3.734, 3.728, 5.924], [1.222, 9.62, 9.778], [0.396, 8.59, 7.64], [4.088, 7.032, 8.335], [5.14, 9.681, 6.806], [4.251, 5.845, 7.247], [3.192, 2.178, 12.63], [6.362, 8.988, 10.14], [8.364, 1.346, 13.398], [0.484, 7.168, 10.014], [2.21, 4.238, 14.355], [7.866, 5.01, 7.535], [4.957, 4.532, 6.609], [5.914, 10.472, 8.007], [8.347, 10.375, 9.043], [1.022, 4.642, 8.498], [4.654, 8.32, 7.545], [8.217, 1.652, 10.799], [3.576, 8.454, 15.018], [7.579, 8.41, 7.836], [7.849, 2.363, 8.275], [7.362, 1.481, 12.165], [9.134, 9.117, 5.764], [0.605, 2.717, 11.794], [1.551, 3.405, 7.586], [7.061, 4.32, 9.939], [1.189, 8.236, 8.988], [7.656, 7.555, 14.603], [1.61, 6.226, 10.72], [7.16, 5.69, 12.421], [7.139, 3.821, 8.355], [2.758, 7.129, 11.382], [9.204, 5.132, 5.392], [2.61, 7.175, 15.385], [6.347, 9.361, 5.73], [3.873, 10.435, 6.132], [2.138, 5.142, 9.577], [8.036, 6.906, 13.131], [7.524, 7.031, 5.649], [4.537, 5.391, 11.949], [5.144, 8.078, 12.115], [2.306, 0.413, 6.274], [6.435, 0.102, 12.175], [7.704, 5.474, 5.987], [7.001, 9.549, 8.83], [0.225, 5.644, 5.78], [2.143, 3.384, 6.044], [7.676, 8.526, 6.211], [5.615, 3.677, 7.826], [6.231, 4.824, 5.58], [2.024, 1.841, 5.541], [4.814, 6.779, 9.748], [10.334, 1.404, 9.132], [0.423, 7.21, 5.324], [0.58, 5.734, 7.374], [1.295, 9.807, 5.609], [1.266, 4.502, 5.215], [0.193, 8.676, 6.049], [4.374, 6.84, 11.329], [10.426, 4.001, 11.158], [8.72, 1.397, 9.289], [0.847, 5.238, 11.791], [7.365, 4.316, 11.538], [6.58, 2.981, 12.222], [6.439, 9.008, 11.732], [8.84, 6.623, 21.83], [0.084, 0.091, 20.004], [7.09, 9.375, 23.603], [5.343, 8.086, 23.224], [5.692, -0.097, 17.885], [1.845, 4.103, 21.64], [5.243, 5.018, 17.837], [3.594, 1.693, 23.662], [10.225, 3.476, 14.424], [8.574, 2.567, 18.4], [8.859, -0.005, 18.075], [8.847, 2.844, 23.228], [0.092, 0.259, 22.129], [5.348, 4.094, 21.643], [0.096, 1.693, 23.657], [7.796, 8.238, 12.187], [0.161, 8.126, 19.177], [0.188, 2.791, 19.744], [8.841, 8.087, 23.222], [8.776, 9.147, 19.54], [3.588, 9.377, 23.598], [7.092, 6.935, 23.65], [10.092, 9.82, 14.987], [1.735, 6.757, 14.104], [3.716, 5.342, 19.957], [7.169, 8.005, 19.475], [7.092, 5.504, 22.124], [10.142, 1.376, 14.243], [7.083, -0.016, 20.05], [7.089, 2.873, 16.159], [5.546, 9.126, 19.496], [1.632, 0.152, 17.855], [1.821, 9.356, 19.534], [3.589, 6.937, 23.65], [3.592, 4.132, 23.596], [1.723, 4.1, 19.476], [-0.079, 1.398, 18.276], [0.088, 9.378, 23.594], [3.591, 5.506, 22.124], [0.066, 6.678, 17.662], [5.774, 2.407, 18.316], [7.096, 1.691, 23.665], [3.593, 0.259, 22.136], [0.094, 4.134, 23.591], [3.743, 6.45, 18.119], [5.346, 9.345, 21.645], [1.843, 6.625, 21.826], [5.347, 2.841, 23.23], [1.845, 1.373, 21.842], [7.141, 10.055, 15.851], [5.342, 6.619, 21.833], [1.575, 7.875, 16.522], [1.84, 9.349, 21.64], [8.845, 4.098, 21.64], [1.845, 2.845, 23.226], [5.345, 1.37, 21.848], [7.345, 1.226, 17.381], [7.063, 4.8, 19.995], [8.843, 1.373, 21.844], [7.094, 0.256, 22.137], [0.067, 5.361, 20.043], [5.094, 7.972, 17.576], [3.347, 2.913, 19.332], [1.841, 8.089, 23.219], [1.825, 5.68, 18.174], [5.239, 3.922, 19.559], [0.091, 5.508, 22.118], [7.097, 4.131, 23.598], [8.836, 9.348, 21.643], [8.943, 4.164, 19.57], [5.211, 9.27, 16.124], [0.093, 6.938, 23.646], [3.864, 1.233, 18.094], [9.108, 5.258, 17.902], [3.737, 2.896, 16.442], [3.461, 6.071, 16.149], [0.903, 3.194, 17.371], [3.856, 0.159, 16.189], [1.896, 9.944, 15.649], [8.951, 4.08, 11.731], [8.616, 8.886, 15.561], [3.318, 8.038, 19.338], [4.114, 3.912, 13.26], [9.193, 3.769, 16.289], [5.416, 4.444, 14.836], [3.619, 0.024, 19.928], [9.458, 1.606, 16.267], [2.007, 3.169, 15.811], [5.441, 3.77, 16.398], [1.044, 0.579, 12.944], [9.536, 6.354, 13.337], [9.112, 8.013, 17.015], [0.461, 5.398, 14.095], [1.532, 1.535, 15.312]]}, "run_times": ["melt and quench of 2 cells with the learned potential PET-MAD, 64 runs (166 atoms): 2,174 to 5,168 s each on 4 vCPUs (AMD EPYC, Intel Xeon).", "r²SCAN relaxation, 128 runs (166 atoms): 127 to 1,199 s each on 16 vCPUs (AMD EPYC, Intel Xeon).", "HSE06 single point, 3 runs (166 atoms): 508 to 997 s each on 16 vCPUs (AMD EPYC, Intel Xeon)."]}